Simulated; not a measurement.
{"formula": "Y3ScO6", "space_group": "Ia-3", "property": "infrared spectrum", "method": {"name": "r²SCAN, from the harmonic vibrations at Γ and the Born charges", "program": "dft", "known_error": "In our tests of r²SCAN on 200 measured infrared and Raman lines of 41 crystals, half of the frequencies were within 1.6% and nine in ten within 7%, soft ones worst, but no intensity was compared with a measurement."}, "notes": ["By symmetry, the optical modes are 4Ag + 4Eg + 14Tg, seen in Raman spectra alone; 16Tu, seen in infrared spectra alone; and 5Au + 5Eu, seen in neither.", "The lines are at their harmonic, transverse frequencies. Stability away from Γ wasn't calculated. Intensities are areas, averaged over directions and for a mole of the formula as it's written. A relative one has the largest as 100, and is null where symmetry forbids the line. Only the main shares of the kinetic energy are given. A line with no motion named may still stretch bonds.", "The remaining notes are on the crystal's structure and ground state.", "The gap in r²SCAN is typically 20 to 30% too narrow, by our tests."], "caution": "The crystal's structure or ground state is in some doubt; see the notes after the results.", "structure": {"cell": {"a": 10.421}, "sites": [["Y", "24d", 0.2856, 0, 0.25], ["Sc", "8a", 0, 0, 0], ["O", "48e", 0.0921, 0.1357, 0.6277]], "relaxed_in": "r²SCAN", "starting_structure": "an ordered model of a disordered alloy, made by putting other elements into a structure from the Materials Project or the Crystallography Open Database and relaxing it with the learned potential PET-OMat"}, "values": {"infrared_active_lines": 16, "strongest_line_cm-1": 352, "its_intensity_km_per_mol": 2611, "total_intensity_km_per_mol": 9020, "highest_polar_longitudinal_frequency_cm-1": 634, "lines": [{"frequency_cm-1": 125, "symmetry": "Tg", "relative_intensity": null, "raman_active": true, "kinetic_energy": "Y 91%"}, {"frequency_cm-1": 136, "symmetry": "Tu", "relative_intensity": 0, "raman_active": false, "kinetic_energy": "Y 68%, Sc 19%"}, {"frequency_cm-1": 139, "symmetry": "Tg", "relative_intensity": null, "raman_active": true, "kinetic_energy": "Y 91%"}, {"frequency_cm-1": 144, "symmetry": "Eu", "relative_intensity": null, "raman_active": false, "kinetic_energy": "Y 72%, Sc 20%"}, {"frequency_cm-1": 149, "symmetry": "Au", "relative_intensity": null, "raman_active": false, "kinetic_energy": "Y 53%, Sc 39%"}, {"frequency_cm-1": 165, "symmetry": "Ag", "relative_intensity": null, "raman_active": true, "kinetic_energy": "Y 91%"}, {"frequency_cm-1": 173, "symmetry": "Tu", "relative_intensity": 2, "raman_active": false, "kinetic_energy": "Y 87%"}, {"frequency_cm-1": 176, "symmetry": "Tg", "relative_intensity": null, "raman_active": true, "kinetic_energy": "Y 91%"}, {"frequency_cm-1": 179, "symmetry": "Tu", "relative_intensity": 0, "raman_active": false, "kinetic_energy": "Y 81%"}, {"frequency_cm-1": 188, "symmetry": "Eg", "relative_intensity": null, "raman_active": true, "kinetic_energy": "Y 86%"}, {"frequency_cm-1": 201, "symmetry": "Tu", "relative_intensity": 4, "raman_active": false, "kinetic_energy": "Y 50%, Sc 48%"}, {"frequency_cm-1": 231, "symmetry": "Tu", "relative_intensity": 7, "raman_active": false, "kinetic_energy": "Sc 67%, Y 24%"}, {"frequency_cm-1": 234, "symmetry": "Tg", "relative_intensity": null, "raman_active": true, "kinetic_energy": "Y 85%, O 15%"}, {"frequency_cm-1": 241, "symmetry": "Au", "relative_intensity": null, "raman_active": false, "kinetic_energy": "O 46%, Sc 40%", "motion": "stretches Sc–O"}, {"frequency_cm-1": 254, "symmetry": "Tg", "relative_intensity": null, "raman_active": true, "kinetic_energy": "Y 91%"}, {"frequency_cm-1": 260, "symmetry": "Tu", "relative_intensity": 36, "raman_active": false, "kinetic_energy": "O 76%, Sc 21%", "motion": "stretches Sc–O"}, {"frequency_cm-1": 274, "symmetry": "Eu", "relative_intensity": null, "raman_active": false, "kinetic_energy": "Sc 60%, O 23%, Y 16%"}, {"frequency_cm-1": 277, "symmetry": "Tu", "relative_intensity": 2, "raman_active": false, "kinetic_energy": "O 38%, Sc 38%, Y 24%"}, {"frequency_cm-1": 292, "symmetry": "Au", "relative_intensity": null, "raman_active": false, "kinetic_energy": "O 60%, Y 26%"}, {"frequency_cm-1": 312, "symmetry": "Eg", "relative_intensity": null, "raman_active": true, "kinetic_energy": "O 94%"}, {"frequency_cm-1": 314, "symmetry": "Tg", "relative_intensity": null, "raman_active": true, "kinetic_energy": "O 94%", "motion": "stretches Sc–O and Y–O"}, {"frequency_cm-1": 315, "symmetry": "Tu", "relative_intensity": 78, "raman_active": false, "kinetic_energy": "O 87%"}, {"frequency_cm-1": 331, "symmetry": "Tu", "relative_intensity": 48, "raman_active": false, "kinetic_energy": "O 57%, Y 22%, Sc 21%", "motion": "stretches Sc–O"}, {"frequency_cm-1": 335, "symmetry": "Tu", "relative_intensity": 45, "raman_active": false, "kinetic_energy": "O 44%, Y 38%, Sc 18%"}, {"frequency_cm-1": 338, "symmetry": "Tg", "relative_intensity": null, "raman_active": true, "kinetic_energy": "O 98%", "motion": "stretches Y–O"}, {"frequency_cm-1": 351, "symmetry": "Tg", "relative_intensity": null, "raman_active": true, "kinetic_energy": "O 90%", "motion": "stretches Y–O"}, {"frequency_cm-1": 352, "symmetry": "Tu", "relative_intensity": 100, "raman_active": false, "kinetic_energy": "O 72%, Sc 16%", "motion": "stretches Y–O"}, {"frequency_cm-1": 354, "symmetry": "Eu", "relative_intensity": null, "raman_active": false, "kinetic_energy": "O 92%"}, {"frequency_cm-1": 364, "symmetry": "Ag", "relative_intensity": null, "raman_active": true, "kinetic_energy": "O 95%", "motion": "stretches Y–O"}, {"frequency_cm-1": 378, "symmetry": "Tu", "relative_intensity": 0, "raman_active": false, "kinetic_energy": "O 88%", "motion": "stretches Y–O"}, {"frequency_cm-1": 381, "symmetry": "Tg", "relative_intensity": null, "raman_active": true, "kinetic_energy": "O 87%", "motion": "stretches Y–O"}, {"frequency_cm-1": 382, "symmetry": "Eg", "relative_intensity": null, "raman_active": true, "kinetic_energy": "O 92%", "motion": "stretches Y–O"}, {"frequency_cm-1": 400, "symmetry": "Tg", "relative_intensity": null, "raman_active": true, "kinetic_energy": "O 96%", "motion": "stretches Y–O"}, {"frequency_cm-1": 407, "symmetry": "Eu", "relative_intensity": null, "raman_active": false, "kinetic_energy": "O 85%"}, {"frequency_cm-1": 432, "symmetry": "Tu", "relative_intensity": 3, "raman_active": false, "kinetic_energy": "O 96%", "motion": "stretches Y–O"}, {"frequency_cm-1": 439, "symmetry": "Tg", "relative_intensity": null, "raman_active": true, "kinetic_energy": "O 95%", "motion": "stretches Y–O"}, {"frequency_cm-1": 442, "symmetry": "Ag", "relative_intensity": null, "raman_active": true, "kinetic_energy": "O 97%", "motion": "stretches Y–O"}, {"frequency_cm-1": 445, "symmetry": "Au", "relative_intensity": null, "raman_active": false, "kinetic_energy": "O 95%", "motion": "stretches Y–O"}, {"frequency_cm-1": 463, "symmetry": "Tu", "relative_intensity": 13, "raman_active": false, "kinetic_energy": "O 96%", "motion": "stretches Y–O"}, {"frequency_cm-1": 477, "symmetry": "Tg", "relative_intensity": null, "raman_active": true, "kinetic_energy": "O 99%", "motion": "stretches Y–O"}, {"frequency_cm-1": 495, "symmetry": "Tu", "relative_intensity": 2, "raman_active": false, "kinetic_energy": "O 97%", "motion": "stretches Y–O"}, {"frequency_cm-1": 527, "symmetry": "Tg", "relative_intensity": null, "raman_active": true, "kinetic_energy": "O 93%"}, {"frequency_cm-1": 540, "symmetry": "Au", "relative_intensity": null, "raman_active": false, "kinetic_energy": "O 91%", "motion": "stretches Y–O"}, {"frequency_cm-1": 570, "symmetry": "Ag", "relative_intensity": null, "raman_active": true, "kinetic_energy": "O 100%", "motion": "stretches Sc–O and Y–O"}, {"frequency_cm-1": 572, "symmetry": "Tu", "relative_intensity": 5, "raman_active": false, "kinetic_energy": "O 90%", "motion": "stretches Y–O"}, {"frequency_cm-1": 580, "symmetry": "Eg", "relative_intensity": null, "raman_active": true, "kinetic_energy": "O 100%", "motion": "stretches Y–O"}, {"frequency_cm-1": 600, "symmetry": "Eu", "relative_intensity": null, "raman_active": false, "kinetic_energy": "O 92%", "motion": "stretches Y–O"}, {"frequency_cm-1": 604, "symmetry": "Tg", "relative_intensity": null, "raman_active": true, "kinetic_energy": "O 96%", "motion": "stretches Y–O"}]}, "ground_state": {"method": "r²SCAN", "program": "dft", "energy_above_hull_meV_per_atom": 29, "magnetic_order": "none"}, "notes_on_the_results": {"notes": ["The Born charges, as means over directions and each element's atoms, are 3.63 for Y, 3.82 for Sc and −2.45 for O. A flat surface's strongest phonon polariton, at which the permittivity is −1, lies at 599 cm⁻¹.", "The remaining notes are on the crystal's structure and ground state.", "The crystal lies 29 meV per atom above another structure of this formula, one built by analogy with a form of Ho₃ScO₆, in space group R-3."]}, "run_times": {"this_property": ["r²SCAN DFPT Γ-point phonons, permittivity and Born charges with their ground state (40 atoms, 3×3×3 k-mesh, 3×3×3 k-mesh for the density and further k-points of its own for the field's response): 97 s on 16 vCPUs (AMD EPYC)."]}}